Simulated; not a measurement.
{"title": "Selective deposition: MoCl₅ [molybdenum pentachloride] on a layer of the inhibitor hexyne [3-hexyne] on bare Ru(0001)", "layer": {"each_molecule_binds_by": "hexyne → C₆H₉* + ½ H₂", "molecules_in_the_full_cell": 5, "molecules_per_nm2": 3.2, "note": "The layer is taken as given here, whether or not it would form and last at a process's temperature."}, "notation": "A star marks what is bound to the surface, and an inhibitor's group is written as its formula in square brackets.", "series": [{"series": "Selective deposition: MoCl₅ [molybdenum pentachloride] on a layer of hexyne [3-hexyne] on each surface", "what_changes": "the surface"}, {"series": "Selective deposition: each precursor on a layer of hexyne [3-hexyne] on bare Ru(0001)", "what_changes": "the precursor"}, {"series": "Selective deposition: MoCl₅ [molybdenum pentachloride] on a layer of each inhibitor on bare Ru(0001)", "what_changes": "the inhibitor"}], "method": {"slab": "The slab was cut from the bulk crystal, with 4 atomic layers. The lowest 2 are held at the bulk's places. Its pattern was then repeated in a wider cell. Learned potentials proposed the layer's packing. For this record DFT relaxed all but the 50 held atoms of the slab's 175 (Ru₁₀₀C₃₀H₄₅), in a periodic cell of 13.49 by 13.49 Å at 120° (1.57 nm²) that is 27.5 Å high. Those atoms and that height are the full layer's.", "dft": "Plane-wave PAW DFT, with a cutoff of 510 eV (around which the plane waves fade out), a 2×2 mesh of k-points shifted from Γ by 0.5 and 0.5 of a step, Gaussian smearing of 0.2 eV and a dipole correction. Each gas is one molecule in a box, at the same cutoff. Structures were converged on r²SCAN+rVV10's own forces, to 0.05 eV/Å, or at worst 0.1, unless a doubt says otherwise, by our optimiser, in which a learned potential only chooses the next point. Each energy is then a single point with a search for lower electronic states, magnetic ones included. The values in optB88-vdW and rev-vdW-DF2 are such single points on r²SCAN+rVV10's structures, and not those methods' own minima or saddles.", "search": "The structures were proposed by the potential PET-MAD (PET-MAD-S 1.6, learned from r²SCAN without spin), with D3(BJ) added. For binding, the whole precursor was dropped on the layer from up to 32 starts, and the lowest were briefly annealed with the layer. A reaction's own start counts as bound too, unless the potential's way in to it has a hump that would hinder it. A lower start behind such a hump is noted, or listed as a reaction if it binds by over 1.8 eV. Each search's energies count from the lowest, in DFT, of a few forms of the layer alone, among them any lower one that it had itself made. These reactions were searched, unless a note says otherwise: the sort that is fastest on the clean face and up to two others, at the roomiest places that the layer leaves, and the likeliest of a few sorts of attack on the inhibitor. For each, the precursor was lowered into the layer from up to 32 starts, held with its bonds half made, and annealed. The lowest structures were climbed to saddles, or scanned along those bonds. Where the top was low, the precursor was also drawn back out by stages, to look for a higher point on its way in. DFT then converged the best path's top and its products, but didn't follow the path between them. A saddle has a negative curvature in DFT along the reacting bonds, and may have soft unstable motions besides. Where none was reached, the top is a structure that springs held, without the springs' energy, which can lie above or below the true saddle. Where the way in has a top too, the values are for the one whose free energy at 500 K is estimated to be higher, and each rate takes whichever is higher by its own method and temperature. A second learned potential also annealed some of the best structures, and its structure is used where DFT found that clearly lower. A lower pose or path, or another reaction altogether, may exist.", "warnings": "The optimiser's points go through the program's interface for dynamics, which can warn of a trajectory's energy whenever the search jumps to an unrelated structure. A real change of electronic state at a given structure shows against its single point, and is then listed as a doubt.", "states": "All of these are r²SCAN+rVV10's, unless a key names another method. An atom's number is its place in the cell, and a bonded neighbour is any atom within about 1.3 times the sum of the covalent radii, which at a saddle can be a mere contact. Energies count from the surface before the step, with any arriving gas far away. Atoms' moments are Hirshfeld's. The dipole is the whole cell's, and is positive where its positive end is on top. The room above a site is the mean distance to the inhibitors' nearest heavy atom from points 1.5, 3 and 4.5 Å above it, each counted up to 6 Å. Positions are those of the precursor and the atoms that hold it, with the vacuum along +z.", "rates": "Rates are by transition-state theory, from each named method's energies on r²SCAN+rVV10's structures, with a value for each temperature. The spread is the range of the methods' logarithms. rev-vdW-DF2 and optB88-vdW are close kin, so their agreement shows little. Gases are ideal, with their translation, rigid rotation, symmetry number and spin. Vibrations from the clean face are r²SCAN+rVV10's harmonic ones for the same sort of state without the inhibitor, so they leave out any entropy that crowding takes. Estimated vibrations come from a rule of ours, which turns a gas's rigid motions into soft vibrations and is fitted to calculated ones, so their prefactors are only typical ones. On 919 calculated states, most of them outside that fit, it misses the free energy's thermal part by 12% on average (about 13-fold in a rate at 280 °C), and by far more with bulky ligands, so it's shifted to match a like calculated state where there is one. Every site is taken to cover 0.2 nm², to match the calculated one, to ignore its neighbours and to trap each molecule that strikes it while it's empty. Desorption follows from that by detailed balance. “At once” marks a constant over kT/h, about 10¹³ s⁻¹, where this theory fails and no spread is given. A reaction's rate is how fast an unreacted site is converted for good, if that were its only reaction. A product can fall back until its by-product leaves, or until a further step uses it up, which is assumed to take a second. Only the time that a site spends unreacted is counted, so a rate can exceed that step's. The rate includes the wait for a molecule, so it can't exceed the collisions, and methods that all reach that limit may still differ on the barrier. Tunnelling, other conformers and a weakly bound molecule's free gliding are left out, so the spread isn't the whole error. These are single steps on an ideal face, and not rates of growth."}, "known_errors": ["This method's transition states missed our check against measurements: r²SCAN+rVV10 put 18 of 19, mostly of small molecules on silicon and metals, lower against the gas than experiments do, and was off by 0.38 eV on average (76% of their mean size, or 3.7 decades in a rate at 250 °C), and rev-vdW-DF2 by 0.30 eV (59%). A second check judged r²SCAN+rVV10's mean errors by pass marks that we fixed beforehand. Its measurements are mostly of small molecules, and its desorptions mostly of weakly bound ones, near 200 K. The 55 free-energy barriers to desorption from metals were 22% off, mostly too high, which passes, but is no better than guessing one value for all (rev-vdW-DF2 was 30% off, mostly too low, and misses). Without Au and Ag r²SCAN+rVV10's error is 32%, which would miss. The 31 on bare oxides and graphite were 18% off, which passes (rev-vdW-DF2 was 29% off, and misses). The 20 prefactors of desorption were 1.5 decades off, mostly too high, which only just passes, but is no better than guessing one value for all. The 16 free-energy barriers to a first reaction on metals were 26% off, mostly too low, which misses (rev-vdW-DF2 was 26% off, mostly too low, and misses). The 14 free-energy barriers to a layer's decomposition on metals were 51% off, mostly too high, which misses, and is no better than guessing one value for all (rev-vdW-DF2 was 50% off, and misses). The worst was four times too high, in a perfect layer that left its fragments no free site, and 3 more layers gave no value. The 10 chances that a precursor reacts at a collision were 4.2 decades off, too high in 8, which misses, and is no better than guessing one value for all (rev-vdW-DF2 was 4.0 decades off, too high in 8, and misses). About half of those references are our estimates from the dose that saturates a face, whereas the calculation is for its best site. The 12 chances that H₂ or CH₄ reacts at a collision with a metal were 1.6 decades off, too high in 12, which passes (rev-vdW-DF2 was 1.0 decades off, too high in 10, and passes). The 43 full layers' densities were 27% off, which misses. On metals the outcome was right for 42 of 43 molecules that react on heating, and 18 of 27 that leave whole, which misses. Another 5 of its slowest cases hadn't ended. No rate was checked for a precursor of Mo, Ru or Hf, on a native oxide, or for any precursor on a layer.", "The layer is one packing in a small periodic cell, on an ideal slab, and a missing molecule repeats in every cell. A real layer has a range of gaps, and boundaries and dirt, and can spread aside to make room. A co-reactant can also change it, as by hydrolysing a silane's remaining ligands. So these numbers don't say whether a real film grows. No barrier in a layer has been checked against a measurement.", "Forty cases on layers were searched again, from another seed and with twice the effort. In r²SCAN+rVV10, 76 bound states moved by 0.06 eV on average (5% of the binding), and three were lower by 0.2 to 0.9 eV. 126 reactions' tops moved by 0.15 eV (13% of their mean distance from the gas's level): 12 were lower by 0.2 to 1.3 eV, and 14 higher by 0.2 to 1.0. So the fastest rate at 250 °C moved over a hundredfold on 17 of 75 faces. Both searches share their potentials and their rules for sites, and can miss the same path.", "Outside the rates, energies are electronic ones, extrapolated to no smearing, with no zero-point, thermal or entropy terms and no spin–orbit coupling. They hold for this slab and coverage, and the slab's size wasn't varied for this case.", "These are calculated steps on ideal slabs, and no forecast of whether or where a film grows, even where the methods agree. A rule that we built on such steps called 22 of 50 published cases of selective deposition rightly (44%), where always saying “no selectivity” gets 25."], "on_the_full_layer": {"the_layer_alone": {"room_above_the_roomiest_site_Å": 2.4, "work_function_eV": 3.4, "dipole_e_Å": 1.52}, "binding": {"doubts": ["Some of these results are doubtful; see the notes after them."], "value": {"quantity": "adsorption energy of the whole precursor, which is negative where it binds", "eV": {"r²SCAN+rVV10": -1.66, "optB88-vdW": -1.54, "rev-vdW-DF2": -1.28}, "agreement": "The slab's 3 methods with dispersion agree on the sign, and span 0.38 eV, or 23% of r²SCAN+rVV10's value."}, "held_by": "the charge that it has traded with the surface, with no bond or hydrogen bond, going by distances", "shortest_distances_Å": {"its Mo to an inhibitor's H": 2.97}, "height_of_its_Mo_above_the_undisturbed_layer's_highest_heavy_atom_Å": 2.4, "bader_charge_of_the_bound_molecule_e": -0.75, "notes_on_the_results": {"doubts": ["The bound precursor is partly or wholly an ion, with no bond to the face or the layer. Such ions repel, so this binding holds only for about one to a cell, and doesn't show that they would fill the sites. No hybrid checked that transfer of charge, which semilocal functionals tend to overstate."]}}, "reactions": [{"sort": "scission of its Mo–Cl bond", "equation": "MoCl₅ → MoCl₄* + Cl*", "outcome": "DFT converged a saddle. On the way in between the inhibitors, the potential found no hump that lay above both its own top of the reaction and a level 1.1 eV under the gas.", "doubts": ["Some of these results are doubtful; see the notes after them."], "values": [{"quantity": "energy of the saddle, from the layer and the gas apart", "eV": {"r²SCAN+rVV10": -1.15, "optB88-vdW": -0.8, "rev-vdW-DF2": -0.55}, "agreement": "The slab's 3 methods with dispersion agree on the sign, and span 0.60 eV, or 52% of r²SCAN+rVV10's value."}, {"quantity": "barrier, from the bound precursor to the saddle", "eV": {"r²SCAN+rVV10": 0.52, "optB88-vdW": 0.73, "rev-vdW-DF2": 0.74}, "agreement": "The slab's 3 methods with dispersion span 0.22 eV, or 42% of r²SCAN+rVV10's value."}, {"quantity": "that top less the same reaction's on the clean face, each from its own reactants apart, in its own cell and at its own best site, which needn't be the same one", "eV": {"r²SCAN+rVV10": 4.67, "optB88-vdW": 4.15, "rev-vdW-DF2": 4.53}, "agreement": "The slab's 3 methods with dispersion agree on the sign, and span 0.52 eV, or 11% of r²SCAN+rVV10's value."}, {"quantity": "reaction energy with all the products on the surface, from the layer and the gas apart", "eV": {"r²SCAN+rVV10": -1.94, "optB88-vdW": -1.58, "rev-vdW-DF2": -1.4}, "agreement": "The slab's 3 methods with dispersion agree on the sign, and span 0.54 eV, or 28% of r²SCAN+rVV10's value."}], "states": [{"state": "the reaction's top", "energy_eV": -1.15, "lengths_Å": {"Mo176–Cl177": 2.77, "Cl177–Ru76": 2.93}, "height_of_its_Mo_above_the_undisturbed_layer's_highest_heavy_atom_Å": 1.2, "bonded_neighbours_Å": {"Ru76": "C149 2.19, C148 2.26, 9 Ru at 2.65 to 2.83", "Mo176": "Cl180 2.25, Cl179 2.28, Cl181 2.29, Cl178 2.30, Cl177 2.77", "Cl177": "Mo176 2.77"}, "bader_charges_e": {"Ru76": 0.21, "Mo176": 1.82, "Cl177": -0.63}, "moments_muB": {"cell": 2.13, "Ru76": 0.0, "Mo176": 1.73, "Cl177": 0.03}, "work_function_eV": 4.91, "dipole_e_Å": 0.2}, {"state": "the products on the surface", "energy_eV": -1.94, "lengths_Å": {"Mo176–Cl177": 5.57, "Cl177–Ru76": 2.46}, "height_of_its_Mo_above_the_undisturbed_layer's_highest_heavy_atom_Å": 2.2, "bonded_neighbours_Å": {"Ru76": "C149 2.16, C148 2.30, Cl177 2.46, 9 Ru at 2.65 to 2.84", "Mo176": "Cl181 2.25, Cl178 2.26, Cl180 2.29, Cl179 2.29", "Cl177": "Ru96 2.45, Ru76 2.46, Ru80 2.47"}, "bader_charges_e": {"Ru76": 0.26, "Mo176": 1.76, "Cl177": -0.49}, "moments_muB": {"cell": 2.34, "Ru76": 0.0, "Mo176": 1.83, "Cl177": 0.0}, "work_function_eV": 4.56, "dipole_e_Å": 0.51}], "positions_Å": {"the reaction's top": "Ru76 12.12 0.75 12.43; Mo176 12.82 -0.22 17.76; Cl177 13.17 -0.17 15.01; Cl178 14.10 1.69 17.59; Cl179 10.58 -0.62 17.59; Cl180 13.74 -2.27 17.95; Cl181 12.65 0.07 20.03"}, "notes_on_the_results": {"doubts": ["Its saddle wasn't followed down to the reactants and the products.", "Its product has a MoCl₄ with no bond to the face or the layer. Whether that would stay wasn't calculated."]}}], "not_searched": ["No attack on the inhibitor was searched, since none of the usual sorts suits it and this precursor."], "note_on_the_rates": "They have each molecule wait as the bound ion, whose coverage isn't known. For the gas meeting an empty site, which is an upper limit, the fastest has a log10 rate of 3.5 per site per second at 250 °C in r²SCAN+rVV10.", "rates": {"celsius": [250, 400, 550], "gas_pressure_Pa": 10, "log10_collisions_with_a_site_per_second": [4.1, 4.1, 4.0], "the_whole_molecule": {"vibrations": "estimated", "entropy_of_adsorption_J_per_mol_K_at_400_C_and_1_bar": -172, "desorption": {"log10_prefactor_per_second_at_400_C": 16.8, "arrhenius_activation_energy_eV_at_400_C": {"r²SCAN+rVV10": 1.52, "rev-vdW-DF2": 1.14, "optB88-vdW": 1.39}, "log10_rate_constant_per_second": {"r²SCAN+rVV10": [2.2, 5.5, 7.5], "rev-vdW-DF2": [5.8, 8.3, 9.9], "optB88-vdW": [3.4, 6.4, 8.3], "spread": [3.6, 2.8, 2.4]}}, "log10_share_of_sites_taken_if_it_did_not_react": {"r²SCAN+rVV10": [0.0, -1.4, -3.5], "rev-vdW-DF2": [-1.7, -4.2, -5.8], "optB88-vdW": [-0.1, -2.3, -4.3], "spread": [1.7, 2.8, 2.3]}}, "reactions": [{"equation": "MoCl₅ → MoCl₄* + Cl*", "note": "By r²SCAN+rVV10 at 250 °C its product mostly falls back, so its rate rests on the assumed further step, and would be higher if that is quicker.", "vibrations": "from the clean face and estimated", "over_its_transition_state_from_the_bound_molecule": {"log10_prefactor_per_second_at_400_C": 11.4, "arrhenius_activation_energy_eV_at_400_C": {"r²SCAN+rVV10": 0.51, "rev-vdW-DF2": 0.73, "optB88-vdW": 0.73}, "log10_rate_constant_per_second": {"r²SCAN+rVV10": [6.5, 7.6, 8.3], "rev-vdW-DF2": [4.4, 6.0, 7.0], "optB88-vdW": [4.4, 6.0, 7.0], "spread": [2.1, 1.6, 1.3]}}, "log10_reverse_rate_constant_per_second": {"r²SCAN+rVV10": [4.9, 6.6, 7.7], "rev-vdW-DF2": [4.3, 6.2, 7.3], "optB88-vdW": [5.1, 6.7, 7.8], "spread": [0.8, 0.5, 0.5]}, "log10_rate_of_first_reaching_its_product_per_site_per_second": {"r²SCAN+rVV10": [4.1, 4.1, 4.0], "rev-vdW-DF2": [2.7, 1.7, 1.1], "optB88-vdW": [3.9, 3.5, 2.7], "spread": [1.4, 2.4, 2.9]}, "log10_rate_per_site_per_second": {"r²SCAN+rVV10": [1.6, -0.4, -2.9], "rev-vdW-DF2": [-1.7, -4.5, -6.2], "optB88-vdW": [-0.7, -3.1, -5.1], "spread": [3.3, 4.1, 3.3]}}]}}, "on_the_layer_with_one_molecule_missing": {"the_layer_alone": {"room_above_the_roomiest_site_Å": 2.9, "work_function_eV": 3.57, "dipole_e_Å": 1.39}, "binding": {"value": {"quantity": "adsorption energy of the whole precursor, which is negative where it binds", "eV": {"r²SCAN+rVV10": -2.78, "optB88-vdW": -2.2, "rev-vdW-DF2": -2.14}, "agreement": "The slab's 3 methods with dispersion agree on the sign, and span 0.64 eV, or 23% of r²SCAN+rVV10's value."}, "held_by": "bonding of its Mo to the face's Ru and bonding of its Cl to the face's Ru", "shortest_distances_Å": {"its Cl to the face's Ru": 2.36, "its Mo to the face's Ru": 2.64}, "height_of_its_Mo_above_the_undisturbed_layer's_highest_heavy_atom_Å": -1.5, "bader_charge_of_the_bound_molecule_e": -1.21, "notes": ["In rev-vdW-DF2 the atoms' moments differ much from r²SCAN+rVV10's in the bound precursor."]}, "reactions": [{"sort": "scission of its Mo–Cl bond", "equation": "MoCl₅ → MoCl₄* + Cl*", "outcome": "DFT converged a saddle. On the way in between the inhibitors, the potential found no hump that lay above both its own top of the reaction and a level 1.1 eV under the gas.", "doubts": ["Some of these results are doubtful; see the notes after them."], "values": [{"quantity": "energy of the saddle, from the layer and the gas apart", "eV": {"r²SCAN+rVV10": -2.25, "optB88-vdW": -1.63, "rev-vdW-DF2": -1.65}, "agreement": "The slab's 3 methods with dispersion agree on the sign, and span 0.62 eV, or 28% of r²SCAN+rVV10's value."}, {"quantity": "barrier, from the bound precursor to the saddle", "eV": {"r²SCAN+rVV10": 0.53, "optB88-vdW": 0.57, "rev-vdW-DF2": 0.49}, "agreement": "The slab's 3 methods with dispersion span 0.08 eV, or 15% of r²SCAN+rVV10's value."}, {"quantity": "that top less the same reaction's on the clean face, each from its own reactants apart, in its own cell and at its own best site, which needn't be the same one", "eV": {"r²SCAN+rVV10": 3.57, "optB88-vdW": 3.32, "rev-vdW-DF2": 3.43}, "agreement": "The slab's 3 methods with dispersion agree on the sign, and span 0.25 eV, or 7% of r²SCAN+rVV10's value."}, {"quantity": "reaction energy with all the products on the surface, from the layer and the gas apart", "eV": {"r²SCAN+rVV10": -3.92, "optB88-vdW": -3.32, "rev-vdW-DF2": -3.32}, "agreement": "The slab's 3 methods with dispersion agree on the sign, and span 0.60 eV, or 15% of r²SCAN+rVV10's value."}], "notes": ["In optB88-vdW the atoms' moments differ much from r²SCAN+rVV10's in the products on the surface.", "In rev-vdW-DF2 the atoms' moments differ much from r²SCAN+rVV10's in the products on the surface."], "states": [{"state": "the reaction's top", "energy_eV": -2.25, "lengths_Å": {"Mo161–Cl162": 3.27, "Cl162–Ru78": 2.36}, "height_of_its_Mo_above_the_undisturbed_layer's_highest_heavy_atom_Å": -1.4, "bonded_neighbours_Å": {"Ru78": "Cl162 2.36, 9 Ru at 2.55 to 2.75", "Mo161": "Cl166 2.34, Cl165 2.38, Cl164 2.39, Cl163 2.43, Ru83 2.79, Ru82 2.81, Ru87 3.14", "Cl162": "Ru78 2.36, Ru77 2.54"}, "bader_charges_e": {"Ru78": 0.13, "Mo161": 1.45, "Cl162": -0.51}, "moments_muB": {"cell": 1.26, "Ru78": 0.03, "Mo161": 1.49, "Cl162": 0.01}, "work_function_eV": 4.45, "dipole_e_Å": 0.6}, {"state": "the products on the surface", "energy_eV": -3.92, "lengths_Å": {"Mo161–Cl162": 5.02, "Cl162–Ru78": 2.96}, "height_of_its_Mo_above_the_undisturbed_layer's_highest_heavy_atom_Å": -1.8, "bonded_neighbours_Å": {"Ru78": "9 Ru at 2.54 to 2.76, Cl165 2.61", "Mo161": "C132 2.26, C133 2.56, Cl164 2.39, Cl165 2.42, Cl163 2.54, Cl166 2.61, Ru87 2.52, Ru83 2.76, Ru82 2.86", "Cl162": "Ru99 2.36, Ru79 2.44"}, "bader_charges_e": {"Ru78": 0.14, "Mo161": 1.43, "Cl162": -0.5}, "moments_muB": {"cell": 0.76, "Ru78": 0.01, "Mo161": 0.99, "Cl162": 0.0}, "work_function_eV": 4.23, "dipole_e_Å": 0.78}], "positions_Å": {"the reaction's top": "Ru77 9.41 0.81 12.37; Ru78 6.77 0.77 12.28; Ru81 10.80 3.11 12.43; Ru82 8.06 3.14 12.34; Ru83 5.47 3.07 12.64; Ru86 9.52 5.57 12.48; Ru87 6.73 5.51 12.38; Mo161 7.01 3.65 14.89; Cl162 7.85 0.53 14.36; Cl163 9.34 4.03 14.32; Cl164 5.32 3.85 16.57; Cl165 8.09 2.67 16.77; Cl166 6.82 5.98 14.75"}, "notes_on_the_results": {"doubts": ["Its saddle wasn't followed down to the reactants and the products."]}}], "not_searched": ["No further reaction was searched, since in the learned potential the precursor reacts freely with the face itself."], "rates": {"celsius": [250, 400, 550], "gas_pressure_Pa": 10, "log10_collisions_with_a_site_per_second": [4.1, 4.1, 4.0], "the_whole_molecule": {"vibrations": "estimated", "entropy_of_adsorption_J_per_mol_K_at_400_C_and_1_bar": -206, "desorption": {"log10_prefactor_per_second_at_400_C": 18.6, "arrhenius_activation_energy_eV_at_400_C": {"r²SCAN+rVV10": 2.7, "rev-vdW-DF2": 2.06, "optB88-vdW": 2.12}, "log10_rate_constant_per_second": {"r²SCAN+rVV10": [-7.4, -1.6, 2.1], "rev-vdW-DF2": [-1.3, 3.2, 6.0], "optB88-vdW": [-1.8, 2.8, 5.6], "spread": [6.1, 4.8, 3.9]}}, "log10_share_of_sites_taken_if_it_did_not_react": {"r²SCAN+rVV10": [0.0, 0.0, 0.0], "rev-vdW-DF2": [0.0, 0.0, -1.9], "optB88-vdW": [0.0, 0.0, -1.6], "spread": [0.0, 0.0, 1.9]}}, "reactions": [{"equation": "MoCl₅ → MoCl₄* + Cl*", "vibrations": "from the clean face and estimated", "over_its_transition_state_from_the_bound_molecule": {"log10_prefactor_per_second_at_400_C": 13.2, "arrhenius_activation_energy_eV_at_400_C": {"r²SCAN+rVV10": 0.59, "rev-vdW-DF2": 0.55, "optB88-vdW": 0.63}, "log10_rate_constant_per_second": {"r²SCAN+rVV10": [7.5, 8.8, 9.6], "rev-vdW-DF2": [7.9, 9.1, 9.8], "optB88-vdW": [7.2, 8.5, 9.4], "spread": [0.7, 0.6, 0.4]}}, "log10_reverse_rate_constant_per_second": {"r²SCAN+rVV10": [-3.5, 0.1, 2.4], "rev-vdW-DF2": [-3.5, 0.1, 2.4], "optB88-vdW": [-3.7, 0.0, 2.3], "spread": [0.2, 0.1, 0.1]}, "log10_chance_that_a_colliding_molecule_reacts_before_it_leaves": {"r²SCAN+rVV10": [0.0, 0.0, 0.0], "rev-vdW-DF2": [0.0, 0.0, 0.0], "optB88-vdW": [0.0, 0.0, 0.0], "spread": [0.0, 0.0, 0.0]}, "log10_rate_per_site_per_second": {"r²SCAN+rVV10": [4.1, 4.1, 4.0], "rev-vdW-DF2": [4.1, 4.1, 4.0], "optB88-vdW": [4.1, 4.1, 4.0], "spread": [0.0, 0.0, 0.0]}}]}}, "run_times": ["annealing of the layer with the learned potential PET-MAD and D3(BJ), 2 runs (160 to 175 atoms): 296 to 1,172 s each on 16 vCPUs (AMD EPYC, Intel Xeon).", "search for the precursor's poses on the layer with the learned potential PET-MAD and D3(BJ), 2 runs (166 to 181 atoms): 531 to 686 s each on 16 vCPUs (AMD EPYC).", "search for the precursor's reaction in the layer with the learned potential PET-MAD and D3(BJ), 2 runs (166 to 181 atoms): 1,935 to 2,268 s each on 16 vCPUs (AMD EPYC, Intel Xeon).", "r²SCAN+rVV10 relaxation of a molecule in the DFT code, with the learned potential PET-MAD choosing the steps (6 atoms): 102 s on 8 vCPUs (AMD EPYC).", "r²SCAN+rVV10 single point of a molecule in the DFT code, with a search for lower electronic states (6 atoms): 49 s on 8 vCPUs (AMD EPYC).", "r²SCAN+rVV10 relaxation, with the learned potential PET-MAD choosing the steps, 7 runs (166 to 181 atoms): 634 to 2,910 s each on 32 vCPUs (AMD EPYC, Intel Xeon).", "anneals by molecular dynamics, and relaxations with a learned potential, and not DFT, 6 runs (166 to 181 atoms): 69 to 202 s each on one shared H100.", "r²SCAN+rVV10 single point, with a search for lower electronic states, 6 runs (166 to 181 atoms): 458 to 1,423 s each on 32 vCPUs (AMD EPYC, Intel Xeon).", "r²SCAN+rVV10 relaxation, with the learned potential PET-MAD choosing the steps, 7 runs (160 to 175 atoms): 67 to 776 s each on 16 vCPUs (AMD EPYC, Intel Xeon).", "r²SCAN+rVV10 single point, with a search for lower electronic states, 2 runs (160 to 175 atoms): 1,402 to 1,714 s each on 16 vCPUs (AMD EPYC).", "r²SCAN+rVV10 search for a saddle in the DFT code, with the learned potential PET-MAD choosing the steps, 3 runs (166 to 181 atoms): 1,521 to 3,507 s each on 32 vCPUs (AMD EPYC, Intel Xeon).", "rev-vdW-DF2 single point, with a search for lower electronic states, 2 runs (160 to 175 atoms): 655 to 678 s each on 16 vCPUs (AMD EPYC).", "optB88-vdW single point, with a search for lower electronic states, 2 runs (160 to 175 atoms): 878 to 1,307 s each on 16 vCPUs (AMD EPYC).", "rev-vdW-DF2 single point of a molecule in the DFT code, with a search for lower electronic states (6 atoms): 35 s on 8 vCPUs (AMD EPYC).", "optB88-vdW single point of a molecule in the DFT code, with a search for lower electronic states (6 atoms): 52 s on 8 vCPUs (AMD EPYC).", "rev-vdW-DF2 single point, with a search for lower electronic states, 6 runs (166 to 181 atoms): 327 to 1,469 s each on 32 vCPUs (AMD EPYC, Intel Xeon).", "optB88-vdW single point, with a search for lower electronic states, 6 runs (166 to 181 atoms): 233 to 1,054 s each on 32 vCPUs (AMD EPYC, Intel Xeon)."]}